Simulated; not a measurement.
{"formula": "Tl4CrI6", "space_group": "Cccm", "property": "band gap and magnetic moments under pressure", "method": {"name": "r²SCAN+U+rVV10 (U = 1 eV on Cr), from cells of slightly less and more volume with the shape and atoms relaxed, at 0 K", "program": "dft", "known_error": "In our tests of r²SCAN on nine mostly stiff crystals without moments, the gap's dE/d ln V was on average 1.0 eV from the measured one and its dE/dP 7 meV per GPa, though a soft crystal's error per GPa can be many times that, and those tests say nothing of a magnet's slopes."}, "notes": ["The slopes leave out spin–orbit coupling, which can change them.", "The remaining notes are on the crystal's structure and ground state.", "In our tests on five chlorides and bromides, the gap in r²SCAN with a U was up to 1.5 eV too narrow.", "r²SCAN+U+rVV10 can choose the wrong magnetic order, or give one to a crystal that really has none."], "values": {"gap_slope_with_pressure_meV_per_GPa": -92.0, "gap_slope_with_log_volume_eV": 1.67, "least_direct_gap_slope_with_log_volume_eV": 1.68, "log_moment_slope_with_log_volume": 0.09, "hydrostatic_bulk_modulus_GPa": 18.1}, "structure": {"cell": {"a": 12.61, "b": 13.066, "c": 9.657}, "sites": [["Tl", "8g", 0.1475, 0, 0.25], ["Tl", "8h", 0, 0.3609, 0.25], ["Cr", "4e", 0.25, 0.25, 0], ["I", "8k", 0.25, 0.25, 0.2844], ["I", "8l", 0.0375, 0.1741, 0], ["I", "8l", 0.1651, 0.4836, 0]], "relaxed_in": "r²SCAN+U+rVV10 (U = 1 eV on Cr)", "starting_structure": "a measured one from the Crystallography Open Database"}, "ground_state": {"method": "r²SCAN+U+rVV10", "program": "dft", "energy_above_hull_meV_per_atom": 0, "band_gap_eV": 1.22, "band_gap_with_spin_orbit_eV": 1.18, "magnetic_order": "antiferromagnetic"}, "notes_on_the_results": {"notes": ["With 2% less and more volume (steps of 0.02 in ln V), and the shape and atoms relaxed, in the same magnetic order, the pressure changes by +0.39 and −0.34 GPa, which is a bulk modulus of 18.1 GPa. Each 1% of volume changes a by 0.34%, b by 0.37% and c by 0.29%.", "The r²SCAN+U+rVV10 gap changes by −33 meV when squeezed and by +34 meV when stretched, so dE/d ln V is 1.67 eV and dE/dP is −92.0 meV per GPa.", "The gap stays direct, so the least direct gap has nearly the same slope.", "The integral of the spin density's size, which is 0.41 μB per atom, changes by −0.18% when squeezed and by +0.16% when stretched, so d ln m/d ln V is 0.09.", "The remaining notes are on the crystal's structure and ground state.", "The spins lie 7.9 Å or more apart and hardly couple, so they would be paramagnetic at all but the lowest temperatures."]}, "run_times": {"this_property": ["r²SCAN+U+rVV10 relaxation in a fixed cell, 9 runs (44 atoms, 24 k-points, spin-polarised): from 90 s (1 step) to 10 min (5 steps) on 16 vCPUs, summing to 55 min.", "r²SCAN+U+rVV10 single point with band energies, 3 runs (44 atoms, 24 k-points, bands at 41 k-points, spin-polarised): 3.8 to 4.9 min each on 16 vCPUs (Intel Xeon), summing to 13 min.", "Together these used 18 vCPU-hours."]}}